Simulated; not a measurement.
{"formula": "Mn4(PO4)3", "space_group": "P-1", "property": "Bader charges", "method": {"name": "r²SCAN+U (U = 1.7 eV on Mn), with Bader's analysis of the density", "program": "our DFT code", "known_error": "In our tests on over 100 crystals, our DFT code's and VASP's mean charges of an element differed by 0.01 e in the median, and by about 0.3 e at most, in perchlorates, where our DFT code's match a calculation with all the electrons."}, "notes": ["Sites are numbered by element in the order of the structure's list, and are given only where an element's atoms differ by 0.05 e or more.", "A Bader charge is not an oxidation state: in a salt it's usually smaller, and in an alloy it also counts how the atoms share the space.", "Our own script averages the atoms' charges, and gives any maximum of the density on a bond between two like atoms of a non-metal or metalloid to those atoms.", "The remaining notes are on the crystal's structure and ground state.", "In our tests on oxides, the gap in r²SCAN with a U missed measured ones by 0.5 eV on average, and was about as often too wide as too narrow.", "r²SCAN+U can choose the wrong magnetic order, or give one to a crystal that really has none."], "structure": {"cell": {"a": 7.646, "b": 8.147, "c": 9.602, "alpha": 109.64, "beta": 113.73, "gamma": 93.24}, "sites": [["Mn", "2i", 0.0301, 0.2991, 0.4531], ["Mn", "2i", 0.2682, 0.4145, 0.9186], ["Mn", "2i", 0.287, 0.0399, 0.9281], ["Mn", "2i", 0.3082, 0.1149, 0.2952], ["P", "2i", 0.0193, 0.757, 0.9418], ["P", "2i", 0.2932, 0.0366, 0.6021], ["P", "2i", 0.4061, 0.642, 0.752], ["O", "2i", 0.0744, 0.214, 0.2275], ["O", "2i", 0.0911, 0.5878, 0.9104], ["O", "2i", 0.1306, 0.241, -0.01], ["O", "2i", 0.1509, 0.8574, 0.5137], ["O", "2i", 0.1892, 0.5559, 0.6257], ["O", "2i", 0.1877, 0.9259, 0.0595], ["O", "2i", 0.2506, 0.1439, 0.4885], ["O", "2i", 0.2734, 0.1514, 0.7584], ["O", "2i", 0.4228, 0.8321, 0.8728], ["O", "2i", 0.4742, 0.5273, 0.8548], ["O", "2i", 0.4675, 0.3371, 0.3323], ["O", "2i", 0.4936, 0.9822, 0.3491]], "relaxed_in": "r²SCAN+U (U = 1.7 eV on Mn)", "starting_structure": "a calculated one from the Materials Project"}, "values": {"mean_charges_e": {"Mn": 1.67, "P": 3.88, "O": -1.53}, "charges_of_unlike_sites_e": {"Mn1": 1.6, "Mn2": 1.61, "Mn3": 1.57, "Mn4": 1.9, "O1": -1.48, "O2": -1.55, "O3": -1.56, "O4": -1.55, "O5": -1.56, "O6": -1.53, "O7": -1.5, "O8": -1.55, "O9": -1.57, "O10": -1.56, "O11": -1.48, "O12": -1.44}, "mean_basin_volumes_Å3": {"Mn": 10.8, "P": 2.8, "O": 15.6}}, "ground_state": {"method": "r²SCAN+U", "program": "our DFT code", "energy_above_hull_meV_per_atom": 36, "magnetic_order": "antiferromagnetic"}, "notes_on_the_results": {"notes": ["The basins leave out 5% of the cell, where the density is under 0.001 electrons per bohr³.", "The remaining notes are on the crystal's structure and ground state.", "Another structure of this formula, one from the Materials Project in space group Cc, lies 23 meV per atom below the crystal."]}, "run_times": {"this_property": ["Our DFT code, r²SCAN+U single point with Bader charges (76 atoms, 48 k-points, spin-polarised): 4.8 min on 16 vCPUs (Intel Xeon)."]}}